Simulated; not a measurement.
{"formula": "PtAgSb", "space_group": "F-43m", "property": "plasma frequency and Fermi velocity", "method": {"name": "r²SCAN", "program": "The DFT code and BoltzTraP2 26.3.1", "known_error": "In our tests on 28 metals, its plasma frequencies missed the measured ones by 13% in the median and were mostly too high, most of all in the magnets Fe and FeSn, at 1.7 and 2.6 times the measured."}, "notes": ["BoltzTraP2 interpolated the bands from 120 irreducible k-points. The sums over the Fermi surface are at 300 K, without spin–orbit coupling. The plasma frequency is Drude's, unscreened. All electrons are taken to have one mean free path λ, which isn't calculated. Correlations that make electrons heavier are left out."], "structure": {"cell": {"a": 6.315}, "sites": [["Pt", "4a", 0, 0, 0], ["Ag", "4c", 0.25, 0.25, 0.25], ["Sb", "4d", 0.75, 0.75, 0.75]], "relaxed_in": "r²SCAN", "starting_structure": "a calculated one from the Alexandria database"}, "values": {"plasma_frequency_eV": 6.82, "rms_fermi_velocity_1e5_m_per_s": 9.01, "resistivity_times_mean_free_path_1e-16_ohm_m2": 9.61}, "ground_state": {"method": "r²SCAN", "program": "dft", "energy_above_hull_meV_per_atom": 100, "magnetic_order": "none"}, "notes_on_the_results": {"notes": ["On their own k-mesh, these sums have 0.46 states per eV and atom at the Fermi level."]}, "run_times": {"this_property": ["r²SCAN single point with band energies, 3 runs (3 atoms, 9×9×9 k-mesh): from 8 s (bands at 56 k-points) to 19 s (bands at 320 k-points) on 4 vCPUs (Intel Xeon), summing to 37 s.", "BoltzTraP2, band interpolation and Boltzmann transport, 2 runs (3 atoms, 3 bands): 6 s (120 irreducible k-points) and 7 s (56 irreducible k-points) on 4 vCPUs (AMD EPYC).", "Together these used 3.3 vCPU-minutes."]}}